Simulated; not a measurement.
{"formula": "Mn2ZrSe4", "space_group": "P4_122", "property": "magnetic ground state among collinear orders", "method": {"name": "r²SCAN", "program": "dft", "known_error": "On insulators without a U in our tests, it told rightly whether a magnet has a net moment or is an antiferromagnet in 124 of 135, missed measured ordered moments by 0.4 μB on average, and gave an order to 9 of 22 that really have none. Its competing phases and elements may have used any of our builds. Put on one zero, their energies agreed within 0.13 meV per atom in nine of ten, but about one magnetic run in fifty ended in another state."}, "notes": ["The moments are spins alone, and a site's is that within a sphere whose radius is about 0.4 of its atom's shortest bond.", "A label such as Mn1 counts that element's sites, in the structure's order."], "caution": "Some of these results are doubtful; see the notes after them.", "structure": {"cell": {"a": 7.847, "c": 11.012}, "sites": [["Mn", "4a", 0, 0.2483, 0], ["Mn", "4c", 0.2484, 0.2484, 0.375], ["Zr", "4b", 0.5, 0.2364, 0], ["Se", "8d", 0.0125, 0.2485, 0.7557], ["Se", "8d", 0.2533, 0.4865, 0.9946]], "relaxed_in": "r²SCAN", "starting_structure": "a calculated one from the Alexandria database"}, "values": {"magnetic_order": "ferrimagnetic", "kind_of_order_is_decided_in_this_method": true, "net_moment_μB_per_formula_unit": 0.0, "site_moments_μB": {"Mn1": 4.37, "Mn2": -4.22, "Zr": -0.03}, "list_of_orders": [{"order": "the ground state's order (spins opposed in none of the Mn1–Mn1 pairs at 3.92 Å, all of the Mn1–Mn2 pairs at 4.59 Å and all at 4.64 Å)", "energy_meV_per_magnetic_atom": -67}, {"order": "spins opposed in none of the Mn1–Mn1 pairs at 3.92 Å, 3/4 of the Mn1–Mn2 pairs at 4.59 Å and 3/4 at 4.64 Å", "energy_meV_per_magnetic_atom": -54}, {"order": "spins opposed in half of the Mn1–Mn1 pairs at 3.92 Å, 3/4 of the Mn1–Mn2 pairs at 4.59 Å and 3/4 at 4.64 Å", "energy_meV_per_magnetic_atom": -53}, {"order": "spins opposed in all of the Mn1–Mn1 pairs at 3.92 Å, half of the Mn1–Mn2 pairs at 4.59 Å and half at 4.64 Å", "energy_meV_per_magnetic_atom": -46}, {"order": "parallel spins", "energy_meV_per_magnetic_atom": 0}]}, "ground_state": {"method": "r²SCAN", "program": "dft", "energy_above_hull_meV_per_atom": 44}, "notes_on_the_results": {"notes": ["By their coarse meshes of k-points, the list's energies can be several meV off.", "Spins are parallel out to 3.90 Å, and opposed in all of the Mn1–Mn2 pairs at 4.57 Å and in all at 4.61 Å.", "This is the lowest state found from 28 collinear starts. The list's distances and energies, per Mn, are from rougher runs with fewer k-points, on the structure relaxed from parallel spins. With the two compared states relaxed and with the full k-points, this state lies 71 meV per Mn below parallel spins. The list leaves out further states, from −52 up.", "Calculated moments can open a gap as narrow as this crystal's in one that is really a metal, as r²SCAN's do in TaSe₂, though a real gap may also be wider."]}}